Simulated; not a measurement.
{"formula": "CuInTe2", "space_group": "I-42d", "property": "point defect", "of": {"defect": "Cu vacancy"}, "method": {"name": "r²SCAN+rVV10 supercell at one k-point, searched from several starting structures in PBEsol, corrected for its size, and set against HSE06's band edges", "program": "VASP 6.6.1, with our DFT code for the band edges and the permittivity, and pydefect 0.10.1 for the correction", "known_error": "This sort of defect wasn't checked systematically, but donors' levels deeper than 0.1 eV were 0.4 eV from measured ones on average, and anion vacancies' 0.6 eV; formation energies were 0.5 eV off for Schottky and Frenkel pairs, nearly all in halides, and a like calculation of neutral oxygen vacancies was 0.8 eV off."}, "notes": ["The remaining notes are on the crystal's structure and ground state.", "The ground state's two gaps alone don't show whether spin–orbit coupling has inverted the bands.", "r²SCAN+rVV10 puts Cu's and Ag's filled d levels too high, so such a compound's gap is typically 0.6 to 1.1 eV too narrow, and can close.", "With spin–orbit coupling a gap in r²SCAN+rVV10 is usually too narrow, unless the bands are inverted, so it needn't be nearer the real one than the gap without."], "caution": "Some of these results are doubtful; see the notes after them.", "structure": {"cell": {"a": 6.197, "c": 12.416}, "sites": [["Cu", "4a", 0, 0, 0], ["In", "4b", 0, 0, 0.5], ["Te", "8d", 0.2157, 0.25, 0.125]], "relaxed_in": "r²SCAN+rVV10", "starting_structure": "a measured one from the Crystallography Open Database"}, "values": {"host_band_gap_eV": 1.02, "stable_charges": [0, -1], "transition_levels": [{"charges": "0/-1", "above_valence_band_eV": 0.04, "below_conduction_band_eV": 0.98, "kind": "shallow acceptor"}], "formation_energy_with_fermi_level_at_valence_band_top_eV": {"0": 0.35, "-1": 0.39}, "formation_energy_with_fermi_level_in_mid_gap_eV": -0.12, "growth_for_these_energies": {"favours_the_defect": "most", "chemical_potentials_from_elements_at_0_K_eV": {"Cu": -0.25}, "in_equilibrium_with": ["elemental Te", "solid CuIn₅Te₈ from the Materials Project"]}, "opposite_growth": {"chemical_potentials_from_elements_at_0_K_eV": {"Cu": 0.0}, "in_equilibrium_with": ["elemental Cu"], "adds_to_formation_energy_eV": 0.25}}, "ground_state": {"method": "r²SCAN+rVV10", "program": "our DFT code", "energy_above_hull_meV_per_atom": 0, "magnetic_order": "none"}, "notes_on_the_results": {"notes": ["Charges from +1 to −1 were calculated, in a supercell of 48 atoms whose images lie 11.6 Å apart. There, at one mean-value k-point, away from Γ, VASP relaxed six defect structures with PBEsol, and then, with r²SCAN+rVV10, the best at each charge that the defect held. A relaxation stops, often at its first step in the second functional, once it is predicted to gain under 4 meV more in the first or 8 meV in the second, and that gain is counted. One that runs out of steps may have up to 50 meV left. The size correction (after Kumagai and Oba) uses a static permittivity of 12.0 to 12.4 by axis, from our DFT code's perturbation theory with r²SCAN. That functional gives this crystal a direct gap of only 0.48 eV, so the permittivity is a rough one, from a coarse k-mesh that avoids the points of high symmetry.", "Aligned by the mean electrostatic potential, HSE06's valence-band top lies 0.39 eV below r²SCAN+rVV10's, and its conduction-band bottom 0.16 eV above r²SCAN+rVV10's, whose gap is 0.47 eV with the supercell's settings. These values leave out spin–orbit coupling, which narrows the ground state's gap by 0.18 eV. Unless it is said below, a deep level stays put while those edges move, so its depth changes by that edge's shift.", "The level (0/−1) is shallow: no deeper state of its hole was found by a search that began in PBEsol, and a hydrogen-like model with a calculated band mass of 0.42 free-electron masses binds it by roughly 0.039 eV.", "At a charge of −1, its 4 nearest Te (at first 2.57 Å away) move about 0.15 Å inwards.", "With the Fermi level less than 0.63 eV below the conduction-band bottom its energy is below zero, so it would form until it had pushed the Fermi level back."]}, "run_times": {"this_property": ["Our DFT code, r²SCAN single point, 2 runs (8 atoms): 7 s (36 k-points) and 10 s (144 k-points) on 4 vCPUs (AMD EPYC).", "Our DFT code, r²SCAN single point with band energies, 3 runs (8 atoms): from 9 s (75 k-points, bands at 4 k-points) to 18 s (5×5×5 k-mesh, bands at 61 k-points) on 4 vCPUs (AMD EPYC), summing to 38 s.", "Our DFT code, HSE06 single point with band energies (8 atoms, 75 k-points, bands at 1 k-point): 62 s on 16 vCPUs (AMD EPYC).", "Our DFT code, r²SCAN DFPT permittivity and Born charges with their ground state (8 atoms, 32 k-points): 6.4 min on 4 vCPUs (AMD EPYC).", "Our DFT code, r²SCAN DFPT Γ-point phonons with their ground state (8 atoms, 32 k-points): 18 min on 4 vCPUs (AMD EPYC).", "pydefect, finite-size charge corrections, 5 runs: 2 s each on 4 vCPUs (AMD EPYC), summing to 10 s.", "Its runs, timed or not, include those on the perfect crystal, and any on an element, but not those behind its hull of competing phases."]}}